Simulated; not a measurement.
{"formula": "SF6", "space_group": "C2/m", "property": "point defect", "of": {"defect": "Cl on F's site", "site": ["F", "8j", 0.0666, 0.1393, 0.876]}, "method": {"name": "r²SCAN+rVV10 supercell at one k-point, searched from several starting structures in PBEsol, corrected for its size, and set against HSE06's band edges", "program": "VASP 6.6.1, with our DFT code for the band edges and the permittivity, and pydefect 0.10.1 for the correction", "known_error": "This sort of defect wasn't checked systematically, but donors' levels deeper than 0.1 eV were 0.4 eV from measured ones on average, and anion vacancies' 0.6 eV; formation energies were 0.5 eV off for Schottky and Frenkel pairs, nearly all in halides, and a like calculation of neutral oxygen vacancies was 0.8 eV off."}, "notes": ["An electron that might trap itself beside it wasn't sought. Only the nearest neighbours are listed, so longer bonds may be left out.", "The remaining notes are on the crystal's structure and ground state.", "In a crystal of molecules, the gap in r²SCAN+rVV10 was typically 35 to 45% narrower than by G₀W₀ in our tests."], "caution": "Some of these results are doubtful; see the notes after them.", "values": {"stable_charges": null, "transition_levels": null, "formation_energy_with_fermi_level_at_valence_band_top_eV": null, "formation_energy_with_fermi_level_in_mid_gap_eV": null}, "structure": {"cell": {"a": 13.445, "b": 7.991, "c": 4.643, "beta": 95.78}, "sites": [["S", "2a", 0, 0, 0], ["S", "4i", 0.3319, 0, 0.42], ["F", "4i", 0.0705, 0, 0.2917], ["F", "4i", 0.2533, 0, 0.6493], ["F", "4i", 0.4104, 0, 0.1906], ["F", "8j", 0.0666, 0.1393, 0.876], ["F", "8j", 0.1063, 0.3607, 0.4019], ["F", "8j", 0.23, 0.3607, 0.7584]], "relaxed_in": "r²SCAN+rVV10", "starting_structure": "a measured one from the Crystallography Open Database"}, "ground_state": {"method": "r²SCAN+rVV10", "program": "our DFT code", "energy_above_hull_meV_per_atom": 0, "magnetic_order": "none"}, "notes_on_the_results": {"notes": ["Charges from +2 to −4 were calculated, in a supercell of 126 atoms whose images lie 11.6 Å apart. There, at one k-point, VASP relaxed 22 defect structures with PBEsol, and then, with r²SCAN+rVV10, the best at each charge that the defect held. A relaxation stops, often at its first step in the second functional, once it is predicted to gain under 4 meV more in the first or 8 meV in the second, and that gain is counted. One that runs out of steps may have up to 50 meV left. The size correction (after Kumagai and Oba) uses a static permittivity of 2.5. Of three sites it is on the one that is lowest at a charge of 0, by 0.01 and 0.08 eV in PBEsol. Its other charges were started only there, and on another site its levels may differ. Of the six sites that F has, only three were calculated.", "The band edges are HSE06's, by our DFT code, 9.2 eV apart. Aligned by the mean electrostatic potential, HSE06's valence-band top lies 1.23 eV below r²SCAN+rVV10's, and its conduction-band bottom 0.72 eV above r²SCAN+rVV10's, whose gap is 7.25 eV with the supercell's settings. Unless it is said below, a deep level stays put while those edges move, so its depth changes by that edge's shift.", "The defect's levels aren't settled, since at a charge of +2, −1 and −2 a run didn't finish or didn't settle.", "The study goes on without counting those runs of the defect, so none of the numbers below is settled. That leaves no calculated state at a charge of −1 and −2, though one there may be stable. It may lie far lower, so any formation energy below may be far too high, and any charge beyond those that were calculated is a guess. As the Fermi level rises through the gap, the defect's charge goes from +1 to 0. (+1/0) lies 1.66 eV above the valence-band top and 7.53 eV below the conduction-band bottom.", "At a charge of 0, it has 1 S at 2.05 Å, where F had 1 S at 1.57 Å, and lies 0.3 Å off the site. At a charge of +1, with one unpaired electron and 81% of the atoms' spin on one Cl, it has 1 S at 2.26 Å and 6 F at 2.63 to 2.74 Å, where F had 1 S at 1.57 Å and 6 F at 2.22 to 2.91 Å, and lies 0.4 Å off the site.", "Formation energy, not settled: 1.44 eV with the Fermi level in mid-gap (−0.23 eV at the valence-band top and 1.44 eV at the conduction-band bottom), under the conditions of growth that favour the defect most, with chemical potentials, counted from the elements at 0 K, of −1.20 eV for Cl and −2.29 eV for F, in equilibrium with Cl₂ gas at 1000 K and 1 bar and elemental S. Where the energy is below zero, the defect would form until it had moved the Fermi level.", "At a charge of +1 the defect can capture an electron from the conduction-band bottom, which frees 7.53 eV. Its luminescence isn't settled, since its levels aren't, so these numbers are only for information. The atoms then move, by 2.1 amu^½ Å in mass-weighted distance, and give 0.95 eV to phonons, so the emission peaks at 6.58 eV. Of that relaxation, 0.23 eV is the correction for the cell's size, mostly for the ions' polarisation beyond it. The motion and its forces are only those within the cell. By the forces that set off that motion, the phonons' mean energy is 77 meV, and so the Huang–Rhys factor is 12. That makes the band 0.64 eV wide at half its height in the cold, and 0.67 eV at 300 K. The two states' parabolas cross 11.4 eV up, which is the classical barrier to capture without light. Any error in HSE06's gap passes into these energies.", "At a charge of +2, −1, −2, −3 and −4 at least one starting structure didn't settle, or rearranged the whole cell, and is left out.", "The remaining notes are on the crystal's structure and ground state.", "Its volume ends 7% smaller than in the measured structure from which it began. The calculation leaves out thermal and zero-point expansion."]}, "run_times": {"this_property": ["Our DFT code, r²SCAN single point (21 atoms, 36 k-points): 7 s on 4 vCPUs (Intel Xeon).", "Our DFT code, r²SCAN single point (21 atoms, 144 k-points): 12 s on 16 vCPUs (Intel Xeon).", "Our DFT code, r²SCAN single point with band energies, 2 runs (21 atoms): 8 s (105 k-points, bands at 4 k-points) and 10 s (36 k-points, bands at 92 k-points) on 16 vCPUs (Intel Xeon).", "Our DFT code, r²SCAN single point with band energies (21 atoms, 36 k-points, bands at 30 k-points): 13 s on 4 vCPUs (Intel Xeon).", "Our DFT code, HSE06 single point with band energies (21 atoms, 36 k-points, bands at 1 k-point): 2.3 min on 16 vCPUs (Intel Xeon).", "Our DFT code, r²SCAN DFPT Γ-point phonons, permittivity and Born charges with their ground state (21 atoms, 36 k-points): 4.9 min on 16 vCPUs (Intel Xeon).", "pydefect, finite-size charge corrections, 9 runs: 2 to 3 s each on 4 vCPUs (AMD EPYC), summing to 21 s.", "Its runs, timed or not, include those on the perfect crystal, and any on an element, but not those behind its hull of competing phases."]}}